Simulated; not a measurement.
{"formula": "Sc2O2IBr", "space_group": "C2/m", "property": "Bader charges", "method": {"name": "r²SCAN+rVV10, with Bader's analysis of the density", "program": "our DFT code", "known_error": "In our tests on over 100 crystals, our DFT code's and VASP's mean charges of an element differed by 0.01 e in the median, and by about 0.3 e at most, in perchlorates, where our DFT code's match a calculation with all the electrons."}, "notes": ["A Bader charge is not an oxidation state: in a salt it's usually smaller, and in an alloy it also counts how the atoms share the space.", "Our own script averages the atoms' charges, and gives any maximum of the density on a bond between two like atoms of a non-metal or metalloid to those atoms.", "The values leave out spin–orbit coupling.", "The remaining notes are on the crystal's structure and ground state.", "The gap in r²SCAN+rVV10 is typically 20 to 30% too narrow, by our tests.", "With spin–orbit coupling a gap in r²SCAN+rVV10 is usually too narrow, so it needn't be nearer the real one than the gap without."], "values": {"mean_charges_e": {"Sc": 2.03, "O": -1.36, "I": -0.66, "Br": -0.7}, "mean_basin_volumes_Å3": {"Sc": 9.4, "O": 12.6, "I": 43.6, "Br": 37.4}}, "structure": {"cell": {"a": 18.515, "b": 3.82, "c": 7.094, "beta": 93.04}, "sites": [["Sc", "4i", 0.196, 0, 0.1166], ["Sc", "4i", 0.1985, 0, 0.6189], ["O", "4i", 0.2555, 0, 0.3715], ["O", "4i", 0.2575, 0, 0.8807], ["I", "4i", 0.4058, 0, 0.6459], ["Br", "4i", 0.0883, 0, 0.8486]], "relaxed_in": "r²SCAN+rVV10", "starting_structure": "a calculated one, made by putting other elements into a structure from the Materials Project or the Crystallography Open Database and relaxing it with the learned potential PET-OMat"}, "ground_state": {"method": "r²SCAN+rVV10", "program": "our DFT code", "energy_above_hull_meV_per_atom": 0, "magnetic_order": "none"}, "run_times": {"this_property": ["Our DFT code, r²SCAN+rVV10 single point with Bader charges (12 atoms, 160 k-points): 6 s on 16 vCPUs (AMD EPYC)."]}}